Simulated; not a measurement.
{"property": "migration barrier, by several methods", "host": "AlN", "host_structure": "wurtzite", "defect": "interstitial As", "charge": -1, "unpaired_electrons": 0, "definition": "The highest point of the lowest path that was found on which the guest can travel without end in at least one direction, counted from the defect's lowest form (a form is a relaxed local minimum), at a fixed charge and spin. As for diffusion in equilibrium, the path needn't pass through that form, though a guest that starts there has to get out of it first. The guest may take a host atom's site while that atom stays beside it (within 3.3 Å for the lowest form, unless the path has a lower one, and about 4.7 Å on the way, or 0.3 Å more in the larger cell). It leaves out the energy to form the defect, and any trapping at others. That path is r²SCAN's, for travel in all three dimensions. A rough first look in r²SCAN tried the charges +5, +3, +1 and −1. This one was taken as the lowest of those over part of the gap. It needn't be the stable one at a given Fermi level.", "in_every_method": "The structures are r²SCAN's, in fixed supercells on the host's r²SCAN lattice, and the other methods' values are at those. A method shares the doubts of those that it builds on. There is no zero-point, thermal or spin–orbit term, and the two functionals have no added dispersion term. The values are for supercells with no spin polarisation, and a state with opposite moments on two parts of the defect can be lower. A charged cell has a uniform background, and no correction, which would nearly cancel in a barrier.", "check_against_measurements": "Only the two functionals were set against measurements of anything like this defect. The search can miss a lower form or path, which no later method would mend, and a measured barrier can include trapping or be along a harder direction.", "methods": [{"method": "r²SCAN", "program": "dft", "how": "Plane-wave PAW DFT, on the host's r²SCAN lattice, with the supercell fixed and all atoms free. Forms were relaxed from many starts and joined by climbing-image elastic bands, in r²SCAN at 420 eV, in 96 sites with one mean-value k-point. The search then went on from its low forms and hops in 300 sites with the Γ point. In all it took 129 relaxations and 116 bands in r²SCAN. r²SCAN's barrier is from single points on the deciding structures, at 520 eV with one mean-value k-point. Those runs were made earlier, and aren't among the times below.", "known_error": "It missed 10 loosely measured barriers of interstitials, most in nitrides, by 0.43 eV on average (at worst 1.15 too low).", "barrier_eV": 1.64}, {"method": "HSE06", "program": "dft", "how": "r²SCAN's value, plus the change from r²SCAN to HSE06 in self-consistent single points, in 96 sites at 520 eV with one mean-value k-point.", "known_error": "With its own structures it did about as well as r²SCAN on those.", "barrier_eV": 1.66}, {"method": "RPA+ on r²SCAN's orbitals", "program": "dft", "how": "r²SCAN's value, plus the change from r²SCAN to exact exchange with random-phase correlation and a local short-range correction, evaluated once on r²SCAN's orbitals. That is for the whole cell of 96 sites at 500 eV, without the cores' correlation, at the one k-point (½, ½, 0).", "known_error": "It wasn't checked on this sort of defect, and was no nearer than r²SCAN to other guests' measured barriers. Another k-point moved its change by up to 0.24 eV in a test with a small gap, and by 0.03 or less in four others.", "barrier_eV": 1.66, "each_run_with_its_scf": ["8.1 minutes on 32 vCPUs, with 17 GiB", "8.1 minutes on 32 vCPUs, with 17 GiB"]}, {"method": "RPA+ on HSE06's orbitals", "program": "dft", "how": "HSE06's value, plus the change from HSE06 to exact exchange with random-phase correlation and a local short-range correction, evaluated once on HSE06's orbitals. That is for the whole cell of 96 sites at 500 eV, without the cores' correlation, at the one k-point (½, ½, 0).", "known_error": "It wasn't checked on this sort of defect, and was no nearer than r²SCAN to other guests' measured barriers. Other k-points moved its change by up to 0.05 eV in five hops in Si and Ge.", "barrier_eV": 1.66, "each_run_with_its_scf": ["11.8 minutes on 32 vCPUs, with 24 GiB", "10.4 minutes on 32 vCPUs, with 24 GiB"]}, {"method": "CCSD(T) embedded in RPA+", "program": "dft", "how": "The value in RPA+ on HSE06's orbitals, plus the change when coupled cluster with singles, doubles and perturbative triples replaces it for 56 electrons on and around 1 As, 5 N and 8 Al, in the same cell and at the same k-point. It keeps about 8 to 11 virtual natural orbitals for each occupied one, with an MP2 correction for more. The rest of the crystal stays in RPA+.", "known_error": "It wasn't checked on this sort of defect, and was no nearer than r²SCAN to other guests' measured barriers. A larger region or more virtual orbitals moved it by up to 0.03 eV in five simple closed-shell hops.", "barrier_eV": 1.69, "each_run_with_its_scf_and_rpa": ["28.6 minutes on 32 vCPUs, with 40 GiB", "32.9 minutes on 32 vCPUs, with 40 GiB"]}], "warnings_in_those_runs": {"correlation_precision": "With these settings, the correlated method runs partly below double precision."}, "structures": {"about": "r²SCAN's places in the smaller cell, in Å, of the atoms near the change, at the minimum and then at the saddle, where like atoms are paired by nearness. The saddle needn't lie beside the minimum, so the arrows needn't show a single hop, and an atom's periodic image may be nearer to the guest than the place that is shown. A star marks CCSD(T)'s region.", "unit_cell_ang": [[3.107, 0.0, 0.0], [-1.553, 2.69, 0.0], [0.0, 0.0, 4.978]], "supercell_ang": [[0.0, 0.0, 9.957], [0.0, 10.762, 0.0], [-9.32, 5.381, 0.0]], "atoms": ["As* 0.00 0.00 0.00 → -0.73 -0.42 -1.19", "N* 1.01 0.58 1.48 → 0.36 0.21 0.80", "N* -1.38 -0.80 -2.20 → -2.01 -1.16 -2.43", "Al* 0.31 0.18 -2.23 → 1.04 0.60 -1.74", "Al* 2.02 -0.87 1.21 → 1.84 -0.77 1.11", "Al* 0.26 2.17 1.21 → 0.25 1.98 1.11", "N* 0.26 2.06 -2.28 → 0.41 2.22 -2.18", "N* 1.92 -0.81 -2.28 → 2.13 -0.77 -2.18", "Al* -1.36 -0.79 -4.07 → -1.40 -0.81 -4.11", "Al* -2.86 0.11 -1.46 → -3.00 0.11 -1.43", "Al* -1.34 -2.54 -1.46 → -1.40 -2.66 -1.43", "Al* 0.34 0.19 3.24 → 0.24 0.14 3.44", "Al* -1.65 -0.96 1.13 → -1.34 -0.78 1.02", "N* 0.25 0.14 -4.46 → 0.24 0.13 -4.52", "N 1.94 -0.91 3.17 → 1.84 -0.79 3.01", "N 0.19 2.13 3.17 → 0.24 1.99 3.01", "Al 3.19 1.84 1.02 → 3.33 1.92 1.03", "Al 1.76 2.85 -1.50 → 1.88 3.03 -1.44", "Al 3.35 0.10 -1.50 → 3.57 0.11 -1.44", "N 3.33 1.92 -2.04 → 3.31 1.91 -2.02", "N -2.89 -3.46 -2.05 → -2.95 -3.60 -2.02", "N -4.44 -0.78 -2.04 → -4.59 -0.76 -2.02", "Al 1.88 -0.82 -4.16 → 1.85 -0.78 -4.05", "Al 0.23 2.03 -4.16 → 0.26 1.99 -4.05", "N 3.44 0.05 0.39 → 3.39 0.12 0.45", "N 1.77 2.94 0.39 → 1.80 2.87 0.45", "N -1.32 -2.60 -4.56 → -1.31 -2.62 -4.64", "N -2.91 0.15 -4.56 → -2.92 0.18 -4.64", "Al -2.88 -3.45 -3.94 → -2.85 -3.45 -3.92", "Al -4.43 -0.77 -3.94 → -4.41 -0.75 -3.92", "N -1.45 -2.68 0.45 → -1.39 -2.68 0.53", "N -3.04 0.08 0.45 → -3.01 0.13 0.53", "N -1.34 -0.78 2.97 → -1.34 -0.78 2.94", "Al -4.45 -2.57 -1.44 → -4.42 -2.55 -1.45", "N 3.32 1.91 2.92 → 3.34 1.92 2.92", "N -2.85 1.91 -2.02 → -2.89 1.90 -2.07", "N 0.23 -3.43 -2.02 → 0.20 -3.46 -2.07", "N -1.33 2.88 0.47 → -1.31 2.80 0.44", "N 1.83 -2.59 0.47 → 1.77 -2.54 0.44", "Al 1.79 -2.50 -1.46 → 1.73 -2.48 -1.46", "Al -1.27 2.79 -1.46 → -1.28 2.73 -1.47", "Al 3.42 0.13 3.55 → 3.38 0.14 3.52", "Al 1.83 2.89 3.55 → 1.82 2.85 3.52"]}, "run_times": ["r²SCAN single point, in the DFT code, 2 runs (97 atoms): 8 s each on 16 vCPUs (AMD EPYC).", "HSE06 single point, in the DFT code, 2 runs (97 atoms): 35 to 36 s each on 16 vCPUs (AMD EPYC).", "RPA+ single point on r²SCAN's orbitals, in the DFT code, 2 runs (97 atoms): 485 to 488 s each on 32 vCPUs (AMD EPYC).", "RPA+ single point on HSE06's orbitals, in the DFT code, 2 runs (97 atoms): 624 to 711 s each on 32 vCPUs (AMD EPYC).", "CCSD(T) within RPA+ single point on HSE06's orbitals, in the DFT code, 2 runs (97 atoms): 1,715 to 1,974 s each on 32 vCPUs (AMD EPYC)."]}